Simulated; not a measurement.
{"formula": "Pt2CuGe", "space_group": "P4/mmm", "property": "orbital make-up of the electronic states", "method": {"name": "r²SCAN, with Löwdin's projections of the states", "program": "our DFT code", "known_error": "In our tests on 61 crystals, our DFT code and VASP agreed within 0.05 eV on a centre and 1 point on a share nine times in ten, but another choice of orbitals often changes a share by 10 to 60% of itself, and typically moves a centre by 0.1 eV, or by 0.3 for an early metal's d and 0.7 for a metal's p."}, "notes": ["Our DFT code projects the states on free atoms' orbitals, made orthogonal by Löwdin's method, and our own script averages over energy, so counts and shares are approximate.", "A shell's centre is the mean energy of the middle 80% of its filled states, over all its element's atoms, and its marks are the means around their 10% and 90% points. Its count includes its share of the bonds, so a formally empty shell has one too.", "Energies are from the Fermi level, and states are counted down to −12 eV, or −17 for Ge 4s and Ge 4p. A shell may have gaps between its marks, so its centre is a mean and needn't be a level. Weight in a distant band can pull a mark far out, and the centre too.", "Densities of states are of both spins, and are converged to about 5%, except beside narrow peaks and in dips. Those at the Fermi level are averaged over about 0.1 eV, so beside a steep edge they take in its tail.", "The rest of the states lies in shells that aren't named, such as most elements' outer s, or in no orbital, as between the atoms. Most metals' empty p shells aren't projected on, so their neighbours' counts and shares take in part of that weight.", "These states are calculated without spin–orbit coupling, which would split Pt 5d."], "values": {"filled_shells": {"Pt 5d": {"electrons_per_atom": 9.0, "centre_eV": -4.01, "lower_mark_eV": -6.5, "upper_mark_eV": -1.7}, "Cu 3d": {"electrons_per_atom": 9.8, "centre_eV": -2.87, "lower_mark_eV": -4.8, "upper_mark_eV": -1.6}, "Ge 4s": {"electrons_per_atom": 1.5, "centre_eV": -9.71, "lower_mark_eV": -12.0, "upper_mark_eV": -2.1}, "Ge 4p": {"electrons_per_atom": 2.8, "centre_eV": -5.48, "lower_mark_eV": -7.9, "upper_mark_eV": -1.3}}, "states_at_the_fermi_level_per_eV_per_atom": 0.32, "mean_states_per_eV_per_atom_in_ranges_from_the_fermi_level": {"−1.5 to 0 eV": 0.46, "−0.3 to 0 eV": 0.37, "0 to 0.3 eV": 0.33, "0 to 1.5 eV": 0.42}, "shares_at_the_fermi_level_percent": {"Pt 5d": 39, "Ge 4p": 30, "Cu 3d": 14, "Ge 4s": 4, "the rest": 12}, "states_at_the_fermi_level_per_eV_per_atom_of_its_element": {"Pt 5d": 0.25, "Cu 3d": 0.18, "Ge 4s": 0.056, "Ge 4p": 0.38}}, "structure": {"cell": {"a": 3.938, "c": 3.666}, "sites": [["Pt", "2e", 0, 0.5, 0.5], ["Cu", "1a", 0, 0, 0], ["Ge", "1c", 0.5, 0.5, 0]], "relaxed_in": "r²SCAN", "starting_structure": "a calculated one from the Alexandria database"}, "ground_state": {"method": "r²SCAN", "program": "our DFT code", "energy_above_hull_meV_per_atom": 98, "magnetic_order": "none"}, "notes_on_the_results": {"notes": ["Within 1.5 eV of the Fermi level the density of states, per eV and atom and averaged over about 0.1 eV, is highest (0.98) at −1.30 eV. Within 1.5 eV of the Fermi level it is lowest (0.17) at −0.80 eV.", "The remaining notes are on the crystal's structure and ground state.", "The crystal lies 98 meV per atom above another structure of this formula, one built by analogy with a form of Pt₂CuB, in space group Cmcm."]}, "run_times": {"this_property": ["Our DFT code, r²SCAN single point with density of states (4 atoms, 810 k-points, 5,202-point k-mesh for the density of states): 32 s on 4 vCPUs (Intel Xeon)."]}}